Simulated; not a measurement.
{"series": "a molecule that passivates one dangling bond and frees an H atom (at H109, a dangling bond on Ge, backed by two Ge and one Si) in a stack of SiO₂ on relaxed Si₀.₂₅Ge₀.₇₅(001), by the molecule", "what_changes": "the molecule", "about": "These values are gathered from the members' own records, and the series may have further members that aren't given here. A pair of members is compared in the methods that have both. The methods disagree on it if two put it in opposite orders, each by more than any stated margin, and it's otherwise too close to tell if one is within that margin. Signs are counted likewise. A percentage is null where the mean size is within the margin. Agreement between methods doesn't show that they're right.", "quantities": [{"quantity": "the barrier from the start, in eV", "methods_and_checks": ["Plane-wave PAW DFT, with waves that fade out about a cutoff of 510 eV and end at 561, the one k-point (¼, ¼, ¼) and 0.01 eV of Gaussian smearing. A learned potential proposed each route, and r²SCAN and HSE06 each relaxed its ends and its elastic band, unless a member's note says otherwise. The other hybrids are single points on HSE06's path, and the other functionals on r²SCAN's. Each member has its own lowest route, so the partner atoms can differ, as well as what the series changes. A route has a start and an end. Each is this route's own local minimum, with the reactants or the products side by side, and their lowest form can lie well under it. A site alone was relaxed once from the clean stack's structure, with no search for lower forms. Against 10 measured activation energies of H₂'s reaction with dangling bonds and of the H's loss, with zero-point terms, HSE06 was 0.35 eV off on average (16% of their size). That missed our marks, but beat predicting no change between like cases. The others' mean misses were: HISS 0.36 eV (17%), r²SCAN 0.39 eV (18%). At the Si and Ge of a channel, its barriers counted from H₂ in the gas were on average 0.33 eV too low (21%), and its energies to free an H atom 0.48 eV too high (18%). Some of the measured barriers count from H₂ dissolved in the oxide, which could move that first error by 0.1 eV (6%) either way. Those are all in Si, SiGe, SiC or SiO₂, and no other material's, passivant's or step's energy was checked. On SiO₂ on relaxed Si₀.₂₅Ge₀.₇₅(001): The alloy's order has two planes of pure Ge and two of half Ge in turn, which a trend with depth will follow."], "members": [{"member": "HCl", "note": "In HSE06 and r²SCAN the H that is given off ends bonded to Si15, and not as a free atom. In HSE06 the program warned that an end may lie above its minimum, which would make the barrier from it too low. In HSE06 the path passes a well of at least 0.73 eV, so it is more than one step, and only one of its tops was climbed. In HSE06 the path dips at least 0.73 eV under its start on that side of the top, so the barrier from that dip is higher. In r²SCAN the path from the start has to climb at least 0.61 eV out of a well past the top, which is more than its barrier. So no rate is given that way. In r²SCAN the path passes a well of at least 0.61 eV, so it is more than one step, and only one of its tops was climbed. In r²SCAN another route's start, with the reactants placed otherwise, lies 0.06 eV under this one's, so the barrier from there is that much higher.", "HSE06": 0.24, "HISS": 0.44, "LC-ωPBE": 0.7, "r²SCAN": 0.15, "r²SCAN+rVV10": 0.15, "RPBE": 0.1}, {"member": "HF", "note": "In HSE06 and r²SCAN the H that is given off ends bonded to Si10, and not as a free atom.", "HSE06": 1.27, "HISS": 1.41, "LC-ωPBE": 1.42, "r²SCAN": 1.21, "r²SCAN+rVV10": 1.2, "RPBE": 1.12}, {"member": "H₂", "note": "In HSE06 and r²SCAN the H that is given off ends bonded to Si10, and not as a free atom. In r²SCAN another route's start, with the reactants placed otherwise, lies 0.67 eV under this one's, so the barrier from there is that much higher.", "HSE06": 0.35, "HISS": 0.48, "LC-ωPBE": 0.63, "r²SCAN": 0.25, "r²SCAN+rVV10": 0.25, "RPBE": 0.21}, {"member": "NH₃", "note": "In HSE06 and r²SCAN the step between the relaxed ends differs from its name, as Ge3–N213 is bonded at both ends. In HSE06 and r²SCAN the H that is given off ends bonded to Si15, and not as a free atom. In HSE06 the program warned that an end may lie above its minimum, which would make the barrier from it too low. In r²SCAN another route's start, with the reactants placed otherwise, lies 0.12 eV under this one's, so the barrier from there is that much higher.", "HSE06": 1.09, "HISS": 1.15, "LC-ωPBE": 0.81, "r²SCAN": 0.97, "r²SCAN+rVV10": 0.98, "RPBE": 0.95}], "agreement": {"margin": 0.05, "all methods": {"on_each_member's_sign": {"agree": 4, "disagree": 0}, "on_each_pair's_order": {"agree": 5, "disagree": 1}}, "HISS against HSE06": {"on_each_member's_sign": {"agree": 4, "disagree": 0}, "on_each_pair's_order": {"agree": 5, "disagree": 0, "too_close_to_tell": 1}, "mean_difference": 0.132, "mean_absolute_difference_as_percent_of_the_mean_size": 18.0, "mean_absolute_difference_in_changes_between_members_as_percent_of_their_mean_size": 11.2}, "LC-ωPBE against HSE06": {"on_each_member's_sign": {"agree": 4, "disagree": 0}, "on_each_pair's_order": {"agree": 5, "disagree": 1}, "mean_difference": 0.152, "mean_absolute_difference_as_percent_of_the_mean_size": 39.7, "mean_absolute_difference_in_changes_between_members_as_percent_of_their_mean_size": 61.4}, "r²SCAN against HSE06": {"on_each_member's_sign": {"agree": 4, "disagree": 0}, "on_each_pair's_order": {"agree": 6, "disagree": 0}, "mean_difference": -0.0925, "mean_absolute_difference_as_percent_of_the_mean_size": 12.5, "mean_absolute_difference_in_changes_between_members_as_percent_of_their_mean_size": 5.0}, "r²SCAN+rVV10 against HSE06": {"on_each_member's_sign": {"agree": 4, "disagree": 0}, "on_each_pair's_order": {"agree": 6, "disagree": 0}, "mean_difference": -0.0925, "mean_absolute_difference_as_percent_of_the_mean_size": 12.5, "mean_absolute_difference_in_changes_between_members_as_percent_of_their_mean_size": 3.4}, "RPBE against HSE06": {"on_each_member's_sign": {"agree": 4, "disagree": 0}, "on_each_pair's_order": {"agree": 6, "disagree": 0}, "mean_difference": -0.143, "mean_absolute_difference_as_percent_of_the_mean_size": 19.3, "mean_absolute_difference_in_changes_between_members_as_percent_of_their_mean_size": 0.8}}}, {"quantity": "the reverse barrier, in eV", "methods_and_checks": ["Plane-wave PAW DFT, with waves that fade out about a cutoff of 510 eV and end at 561, the one k-point (¼, ¼, ¼) and 0.01 eV of Gaussian smearing. A learned potential proposed each route, and r²SCAN and HSE06 each relaxed its ends and its elastic band, unless a member's note says otherwise. The other hybrids are single points on HSE06's path, and the other functionals on r²SCAN's. Each member has its own lowest route, so the partner atoms can differ, as well as what the series changes. A route has a start and an end. Each is this route's own local minimum, with the reactants or the products side by side, and their lowest form can lie well under it. A site alone was relaxed once from the clean stack's structure, with no search for lower forms. Against 10 measured activation energies of H₂'s reaction with dangling bonds and of the H's loss, with zero-point terms, HSE06 was 0.35 eV off on average (16% of their size). That missed our marks, but beat predicting no change between like cases. The others' mean misses were: HISS 0.36 eV (17%), r²SCAN 0.39 eV (18%). At the Si and Ge of a channel, its barriers counted from H₂ in the gas were on average 0.33 eV too low (21%), and its energies to free an H atom 0.48 eV too high (18%). Some of the measured barriers count from H₂ dissolved in the oxide, which could move that first error by 0.1 eV (6%) either way. Those are all in Si, SiGe, SiC or SiO₂, and no other material's, passivant's or step's energy was checked. On SiO₂ on relaxed Si₀.₂₅Ge₀.₇₅(001): The alloy's order has two planes of pure Ge and two of half Ge in turn, which a trend with depth will follow."], "members": [{"member": "HCl", "note": "In HSE06 and r²SCAN the H that is given off ends bonded to Si15, and not as a free atom. In HSE06 the program warned that an end may lie above its minimum, which would make the barrier from it too low. In HSE06 the path passes a well of at least 0.73 eV, so it is more than one step, and only one of its tops was climbed. In HSE06 the path dips at least 0.73 eV under its start on that side of the top, so the barrier from that dip is higher. In r²SCAN the path from the start has to climb at least 0.61 eV out of a well past the top, which is more than its barrier. So no rate is given that way. In r²SCAN the path passes a well of at least 0.61 eV, so it is more than one step, and only one of its tops was climbed. In r²SCAN another route's start, with the reactants placed otherwise, lies 0.06 eV under this one's, so the barrier from there is that much higher.", "HSE06": 1.1, "HISS": 1.32, "LC-ωPBE": 1.61, "r²SCAN": 0.99, "r²SCAN+rVV10": 0.98, "RPBE": 0.98}, {"member": "HF", "note": "In HSE06 and r²SCAN the H that is given off ends bonded to Si10, and not as a free atom.", "HSE06": 1.37, "HISS": 1.59, "LC-ωPBE": 1.72, "r²SCAN": 1.39, "r²SCAN+rVV10": 1.36, "RPBE": 1.2}, {"member": "H₂", "note": "In HSE06 and r²SCAN the H that is given off ends bonded to Si10, and not as a free atom. In r²SCAN another route's start, with the reactants placed otherwise, lies 0.67 eV under this one's, so the barrier from there is that much higher.", "HSE06": 1.03, "HISS": 1.25, "LC-ωPBE": 1.53, "r²SCAN": 0.92, "r²SCAN+rVV10": 0.91, "RPBE": 0.76}, {"member": "H₂O", "note": "In HSE06 and r²SCAN the step between the relaxed ends differs from its name, as Ge3–O213 is bonded at both ends. In HSE06 and r²SCAN the H that is given off ends bonded to Si10, and not as a free atom. In HSE06 and r²SCAN an atom over 5 Å away moves by over 0.4 Å between the ends, so the energies may include a change in the stack itself. In r²SCAN another route's start, with the reactants placed otherwise, lies 0.52 eV under this one's, so the barrier from there is that much higher.", "HSE06": 0.83, "HISS": 1.02, "LC-ωPBE": 1.12, "r²SCAN": 0.78, "r²SCAN+rVV10": 0.76, "RPBE": 0.67}, {"member": "NH₃", "note": "In HSE06 and r²SCAN the step between the relaxed ends differs from its name, as Ge3–N213 is bonded at both ends. In HSE06 and r²SCAN the H that is given off ends bonded to Si15, and not as a free atom. In HSE06 the program warned that an end may lie above its minimum, which would make the barrier from it too low. In r²SCAN another route's start, with the reactants placed otherwise, lies 0.12 eV under this one's, so the barrier from there is that much higher.", "HSE06": 0.46, "HISS": 0.64, "LC-ωPBE": 0.74, "r²SCAN": 0.41, "r²SCAN+rVV10": 0.4, "RPBE": 0.26}], "agreement": {"margin": 0.05, "all methods": {"on_each_member's_sign": {"agree": 5, "disagree": 0}, "on_each_pair's_order": {"agree": 10, "disagree": 0}}, "HISS against HSE06": {"on_each_member's_sign": {"agree": 5, "disagree": 0}, "on_each_pair's_order": {"agree": 10, "disagree": 0}, "mean_difference": 0.206, "mean_absolute_difference_as_percent_of_the_mean_size": 21.5, "mean_absolute_difference_in_changes_between_members_as_percent_of_their_mean_size": 5.3}, "LC-ωPBE against HSE06": {"on_each_member's_sign": {"agree": 5, "disagree": 0}, "on_each_pair's_order": {"agree": 10, "disagree": 0}, "mean_difference": 0.386, "mean_absolute_difference_as_percent_of_the_mean_size": 40.3, "mean_absolute_difference_in_changes_between_members_as_percent_of_their_mean_size": 32.1}, "r²SCAN against HSE06": {"on_each_member's_sign": {"agree": 5, "disagree": 0}, "on_each_pair's_order": {"agree": 10, "disagree": 0}, "mean_difference": -0.06, "mean_absolute_difference_as_percent_of_the_mean_size": 7.1, "mean_absolute_difference_in_changes_between_members_as_percent_of_their_mean_size": 15.3}, "r²SCAN+rVV10 against HSE06": {"on_each_member's_sign": {"agree": 5, "disagree": 0}, "on_each_pair's_order": {"agree": 10, "disagree": 0}, "mean_difference": -0.076, "mean_absolute_difference_as_percent_of_the_mean_size": 7.9, "mean_absolute_difference_in_changes_between_members_as_percent_of_their_mean_size": 13.4}, "RPBE against HSE06": {"on_each_member's_sign": {"agree": 5, "disagree": 0}, "on_each_pair's_order": {"agree": 10, "disagree": 0}, "mean_difference": -0.184, "mean_absolute_difference_as_percent_of_the_mean_size": 19.2, "mean_absolute_difference_in_changes_between_members_as_percent_of_their_mean_size": 16.3}}}, {"quantity": "the reaction energy, in eV", "methods_and_checks": ["Plane-wave PAW DFT, with waves that fade out about a cutoff of 510 eV and end at 561, the one k-point (¼, ¼, ¼) and 0.01 eV of Gaussian smearing. A learned potential proposed each route, and r²SCAN and HSE06 each relaxed its ends and its elastic band, unless a member's note says otherwise. The other hybrids are single points on HSE06's path, and the other functionals on r²SCAN's. Each member has its own lowest route, so the partner atoms can differ, as well as what the series changes. A route has a start and an end. Each is this route's own local minimum, with the reactants or the products side by side, and their lowest form can lie well under it. A site alone was relaxed once from the clean stack's structure, with no search for lower forms. Against 10 measured activation energies of H₂'s reaction with dangling bonds and of the H's loss, with zero-point terms, HSE06 was 0.35 eV off on average (16% of their size). That missed our marks, but beat predicting no change between like cases. The others' mean misses were: HISS 0.36 eV (17%), r²SCAN 0.39 eV (18%). At the Si and Ge of a channel, its barriers counted from H₂ in the gas were on average 0.33 eV too low (21%), and its energies to free an H atom 0.48 eV too high (18%). Some of the measured barriers count from H₂ dissolved in the oxide, which could move that first error by 0.1 eV (6%) either way. Those are all in Si, SiGe, SiC or SiO₂, and no other material's, passivant's or step's energy was checked. On SiO₂ on relaxed Si₀.₂₅Ge₀.₇₅(001): The alloy's order has two planes of pure Ge and two of half Ge in turn, which a trend with depth will follow."], "members": [{"member": "HCl", "note": "In HSE06 and r²SCAN the H that is given off ends bonded to Si15, and not as a free atom. In HSE06 the program warned that an end may lie above its minimum, which would make the barrier from it too low. In HSE06 the path passes a well of at least 0.73 eV, so it is more than one step, and only one of its tops was climbed. In HSE06 the path dips at least 0.73 eV under its start on that side of the top, so the barrier from that dip is higher. In r²SCAN the path from the start has to climb at least 0.61 eV out of a well past the top, which is more than its barrier. So no rate is given that way. In r²SCAN the path passes a well of at least 0.61 eV, so it is more than one step, and only one of its tops was climbed. In r²SCAN another route's start, with the reactants placed otherwise, lies 0.06 eV under this one's, so the barrier from there is that much higher.", "HSE06": -0.86, "HISS": -0.88, "LC-ωPBE": -0.91, "r²SCAN": -0.84, "r²SCAN+rVV10": -0.83, "RPBE": -0.89}, {"member": "HF", "note": "In HSE06 and r²SCAN the H that is given off ends bonded to Si10, and not as a free atom.", "HSE06": -0.1, "HISS": -0.18, "LC-ωPBE": -0.3, "r²SCAN": -0.18, "r²SCAN+rVV10": -0.16, "RPBE": -0.07}, {"member": "H₂", "note": "In HSE06 and r²SCAN the H that is given off ends bonded to Si10, and not as a free atom. In r²SCAN another route's start, with the reactants placed otherwise, lies 0.67 eV under this one's, so the barrier from there is that much higher.", "HSE06": -0.67, "HISS": -0.77, "LC-ωPBE": -0.9, "r²SCAN": -0.68, "r²SCAN+rVV10": -0.67, "RPBE": -0.54}, {"member": "NH₃", "note": "In HSE06 and r²SCAN the step between the relaxed ends differs from its name, as Ge3–N213 is bonded at both ends. In HSE06 and r²SCAN the H that is given off ends bonded to Si15, and not as a free atom. In HSE06 the program warned that an end may lie above its minimum, which would make the barrier from it too low. In r²SCAN another route's start, with the reactants placed otherwise, lies 0.12 eV under this one's, so the barrier from there is that much higher.", "HSE06": 0.63, "HISS": 0.51, "LC-ωPBE": 0.07, "r²SCAN": 0.56, "r²SCAN+rVV10": 0.58, "RPBE": 0.68}], "agreement": {"margin": 0.05, "all methods": {"on_each_member's_sign": {"agree": 4, "disagree": 0}, "on_each_pair's_order": {"agree": 5, "disagree": 0, "too_close_to_tell": 1}}, "HISS against HSE06": {"on_each_member's_sign": {"agree": 4, "disagree": 0}, "on_each_pair's_order": {"agree": 6, "disagree": 0}, "mean_difference": -0.08, "mean_absolute_difference_as_percent_of_the_mean_size": 14.2, "mean_absolute_difference_in_changes_between_members_as_percent_of_their_mean_size": 6.3}, "LC-ωPBE against HSE06": {"on_each_member's_sign": {"agree": 4, "disagree": 0}, "on_each_pair's_order": {"agree": 5, "disagree": 0, "too_close_to_tell": 1}, "mean_difference": -0.26, "mean_absolute_difference_as_percent_of_the_mean_size": 46.0, "mean_absolute_difference_in_changes_between_members_as_percent_of_their_mean_size": 31.0}, "r²SCAN against HSE06": {"on_each_member's_sign": {"agree": 4, "disagree": 0}, "on_each_pair's_order": {"agree": 6, "disagree": 0}, "mean_difference": -0.035, "mean_absolute_difference_as_percent_of_the_mean_size": 8.0, "mean_absolute_difference_in_changes_between_members_as_percent_of_their_mean_size": 7.1}, "r²SCAN+rVV10 against HSE06": {"on_each_member's_sign": {"agree": 4, "disagree": 0}, "on_each_pair's_order": {"agree": 6, "disagree": 0}, "mean_difference": -0.02, "mean_absolute_difference_as_percent_of_the_mean_size": 6.2, "mean_absolute_difference_in_changes_between_members_as_percent_of_their_mean_size": 6.3}, "RPBE against HSE06": {"on_each_member's_sign": {"agree": 4, "disagree": 0}, "on_each_pair's_order": {"agree": 6, "disagree": 0}, "mean_difference": 0.045, "mean_absolute_difference_as_percent_of_the_mean_size": 10.6, "mean_absolute_difference_in_changes_between_members_as_percent_of_their_mean_size": 9.9}}}, {"quantity": "the top's height over the separated reactants, with the site neutral, any molecule in the gas and any carrier at the band edge of Si₀.₂₅Ge₀.₇₅, in eV", "methods_and_checks": ["Plane-wave PAW DFT, with waves that fade out about a cutoff of 510 eV and end at 561, the one k-point (¼, ¼, ¼) and 0.01 eV of Gaussian smearing. A learned potential proposed each route, and r²SCAN and HSE06 each relaxed its ends and its elastic band, unless a member's note says otherwise. The other hybrids are single points on HSE06's path, and the other functionals on r²SCAN's. Each member has its own lowest route, so the partner atoms can differ, as well as what the series changes. A route has a start and an end. Each is this route's own local minimum, with the reactants or the products side by side, and their lowest form can lie well under it. A site alone was relaxed once from the clean stack's structure, with no search for lower forms. Against 10 measured activation energies of H₂'s reaction with dangling bonds and of the H's loss, with zero-point terms, HSE06 was 0.35 eV off on average (16% of their size). That missed our marks, but beat predicting no change between like cases. The others' mean misses were: HISS 0.36 eV (17%), r²SCAN 0.39 eV (18%). At the Si and Ge of a channel, its barriers counted from H₂ in the gas were on average 0.33 eV too low (21%), and its energies to free an H atom 0.48 eV too high (18%). Some of the measured barriers count from H₂ dissolved in the oxide, which could move that first error by 0.1 eV (6%) either way. Those are all in Si, SiGe, SiC or SiO₂, and no other material's, passivant's or step's energy was checked. On SiO₂ on relaxed Si₀.₂₅Ge₀.₇₅(001): The alloy's order has two planes of pure Ge and two of half Ge in turn, which a trend with depth will follow."], "members": [{"member": "HCl", "note": "In HSE06 and r²SCAN the H that is given off ends bonded to Si15, and not as a free atom. In HSE06 the program warned that an end may lie above its minimum, which would make the barrier from it too low. In HSE06 the path passes a well of at least 0.73 eV, so it is more than one step, and only one of its tops was climbed. In HSE06 the path dips at least 0.73 eV under its start on that side of the top, so the barrier from that dip is higher. In r²SCAN the path from the start has to climb at least 0.61 eV out of a well past the top, which is more than its barrier. So no rate is given that way. In r²SCAN the path passes a well of at least 0.61 eV, so it is more than one step, and only one of its tops was climbed. In r²SCAN another route's start, with the reactants placed otherwise, lies 0.06 eV under this one's, so the barrier from there is that much higher.", "HSE06": 1.11, "HISS": 1.21, "LC-ωPBE": 1.46, "r²SCAN": 0.74, "r²SCAN+rVV10": 0.45, "RPBE": 1.55}, {"member": "HF", "note": "In HSE06 and r²SCAN the H that is given off ends bonded to Si10, and not as a free atom.", "HSE06": 1.29, "HISS": 1.41, "LC-ωPBE": 1.43, "r²SCAN": 1.06, "r²SCAN+rVV10": 0.89, "RPBE": 1.44}, {"member": "H₂", "note": "In HSE06 and r²SCAN the H that is given off ends bonded to Si10, and not as a free atom. In r²SCAN another route's start, with the reactants placed otherwise, lies 0.67 eV under this one's, so the barrier from there is that much higher.", "HSE06": 1.06, "HISS": 1.18, "LC-ωPBE": 1.38, "r²SCAN": 0.92, "r²SCAN+rVV10": 0.83, "RPBE": 1.16}, {"member": "H₂O", "note": "In HSE06 and r²SCAN the step between the relaxed ends differs from its name, as Ge3–O213 is bonded at both ends. In HSE06 and r²SCAN the H that is given off ends bonded to Si10, and not as a free atom. In HSE06 and r²SCAN an atom over 5 Å away moves by over 0.4 Å between the ends, so the energies may include a change in the stack itself. In r²SCAN another route's start, with the reactants placed otherwise, lies 0.52 eV under this one's, so the barrier from there is that much higher.", "HSE06": 1.13, "HISS": 1.23, "LC-ωPBE": 1.22, "r²SCAN": 0.83, "r²SCAN+rVV10": 0.62, "RPBE": 1.42}, {"member": "NH₃", "note": "In HSE06 and r²SCAN the step between the relaxed ends differs from its name, as Ge3–N213 is bonded at both ends. In HSE06 and r²SCAN the H that is given off ends bonded to Si15, and not as a free atom. In HSE06 the program warned that an end may lie above its minimum, which would make the barrier from it too low. In r²SCAN another route's start, with the reactants placed otherwise, lies 0.12 eV under this one's, so the barrier from there is that much higher.", "HSE06": 1.14, "HISS": 1.22, "LC-ωPBE": 1.22, "r²SCAN": 0.85, "r²SCAN+rVV10": 0.6, "RPBE": 1.46}], "agreement": {"margin": 0.05, "all methods": {"on_each_member's_sign": {"agree": 5, "disagree": 0}, "on_each_pair's_order": {"agree": 0, "disagree": 6, "too_close_to_tell": 4}}, "HISS against HSE06": {"on_each_member's_sign": {"agree": 5, "disagree": 0}, "on_each_pair's_order": {"agree": 4, "disagree": 0, "too_close_to_tell": 6}, "mean_difference": 0.104, "mean_absolute_difference_as_percent_of_the_mean_size": 9.1, "mean_absolute_difference_in_changes_between_members_as_percent_of_their_mean_size": 20.4}, "LC-ωPBE against HSE06": {"on_each_member's_sign": {"agree": 5, "disagree": 0}, "on_each_pair's_order": {"agree": 2, "disagree": 2, "too_close_to_tell": 6}, "mean_difference": 0.196, "mean_absolute_difference_as_percent_of_the_mean_size": 17.1, "mean_absolute_difference_in_changes_between_members_as_percent_of_their_mean_size": 157.1}, "r²SCAN against HSE06": {"on_each_member's_sign": {"agree": 5, "disagree": 0}, "on_each_pair's_order": {"agree": 4, "disagree": 2, "too_close_to_tell": 4}, "mean_difference": -0.266, "mean_absolute_difference_as_percent_of_the_mean_size": 23.2, "mean_absolute_difference_in_changes_between_members_as_percent_of_their_mean_size": 108.2}, "r²SCAN+rVV10 against HSE06": {"on_each_member's_sign": {"agree": 5, "disagree": 0}, "on_each_pair's_order": {"agree": 4, "disagree": 2, "too_close_to_tell": 4}, "mean_difference": -0.468, "mean_absolute_difference_as_percent_of_the_mean_size": 40.8, "mean_absolute_difference_in_changes_between_members_as_percent_of_their_mean_size": 204.1}, "RPBE against HSE06": {"on_each_member's_sign": {"agree": 5, "disagree": 0}, "on_each_pair's_order": {"agree": 3, "disagree": 1, "too_close_to_tell": 6}, "mean_difference": 0.26, "mean_absolute_difference_as_percent_of_the_mean_size": 22.7, "mean_absolute_difference_in_changes_between_members_as_percent_of_their_mean_size": 173.5}}}, {"quantity": "the reaction energy between the separated reactants and products, in eV", "methods_and_checks": ["Plane-wave PAW DFT, with waves that fade out about a cutoff of 510 eV and end at 561, the one k-point (¼, ¼, ¼) and 0.01 eV of Gaussian smearing. A learned potential proposed each route, and r²SCAN and HSE06 each relaxed its ends and its elastic band, unless a member's note says otherwise. The other hybrids are single points on HSE06's path, and the other functionals on r²SCAN's. Each member has its own lowest route, so the partner atoms can differ, as well as what the series changes. A route has a start and an end. Each is this route's own local minimum, with the reactants or the products side by side, and their lowest form can lie well under it. A site alone was relaxed once from the clean stack's structure, with no search for lower forms. Against 10 measured activation energies of H₂'s reaction with dangling bonds and of the H's loss, with zero-point terms, HSE06 was 0.35 eV off on average (16% of their size). That missed our marks, but beat predicting no change between like cases. The others' mean misses were: HISS 0.36 eV (17%), r²SCAN 0.39 eV (18%). At the Si and Ge of a channel, its barriers counted from H₂ in the gas were on average 0.33 eV too low (21%), and its energies to free an H atom 0.48 eV too high (18%). Some of the measured barriers count from H₂ dissolved in the oxide, which could move that first error by 0.1 eV (6%) either way. Those are all in Si, SiGe, SiC or SiO₂, and no other material's, passivant's or step's energy was checked. On SiO₂ on relaxed Si₀.₂₅Ge₀.₇₅(001): The alloy's order has two planes of pure Ge and two of half Ge in turn, which a trend with depth will follow."], "members": [{"member": "HCl", "note": "In HSE06 and r²SCAN the H that is given off ends bonded to Si15, and not as a free atom. In HSE06 the program warned that an end may lie above its minimum, which would make the barrier from it too low. In HSE06 the path passes a well of at least 0.73 eV, so it is more than one step, and only one of its tops was climbed. In HSE06 the path dips at least 0.73 eV under its start on that side of the top, so the barrier from that dip is higher. In r²SCAN the path from the start has to climb at least 0.61 eV out of a well past the top, which is more than its barrier. So no rate is given that way. In r²SCAN the path passes a well of at least 0.61 eV, so it is more than one step, and only one of its tops was climbed. In r²SCAN another route's start, with the reactants placed otherwise, lies 0.06 eV under this one's, so the barrier from there is that much higher.", "HSE06": 1.28, "HISS": 1.17, "LC-ωPBE": 1.16, "r²SCAN": 1.15, "r²SCAN+rVV10": 0.93, "RPBE": 1.76}, {"member": "HF", "note": "In HSE06 and r²SCAN the H that is given off ends bonded to Si10, and not as a free atom.", "HSE06": 1.14, "HISS": 1.06, "LC-ωPBE": 0.96, "r²SCAN": 1.04, "r²SCAN+rVV10": 0.95, "RPBE": 1.35}, {"member": "H₂", "note": "In HSE06 and r²SCAN the H that is given off ends bonded to Si10, and not as a free atom. In r²SCAN another route's start, with the reactants placed otherwise, lies 0.67 eV under this one's, so the barrier from there is that much higher.", "HSE06": 1.26, "HISS": 1.17, "LC-ωPBE": 1.1, "r²SCAN": 1.37, "r²SCAN+rVV10": 1.33, "RPBE": 1.52}], "agreement": {"margin": 0.05, "all methods": {"on_each_member's_sign": {"agree": 3, "disagree": 0}, "on_each_pair's_order": {"agree": 1, "disagree": 1, "too_close_to_tell": 1}}, "HISS against HSE06": {"on_each_member's_sign": {"agree": 3, "disagree": 0}, "on_each_pair's_order": {"agree": 2, "disagree": 0, "too_close_to_tell": 1}, "mean_difference": -0.0933, "mean_absolute_difference_as_percent_of_the_mean_size": 7.6, "mean_absolute_difference_in_changes_between_members_as_percent_of_their_mean_size": 21.4}, "LC-ωPBE against HSE06": {"on_each_member's_sign": {"agree": 3, "disagree": 0}, "on_each_pair's_order": {"agree": 2, "disagree": 0, "too_close_to_tell": 1}, "mean_difference": -0.153, "mean_absolute_difference_as_percent_of_the_mean_size": 12.5, "mean_absolute_difference_in_changes_between_members_as_percent_of_their_mean_size": 42.9}, "r²SCAN against HSE06": {"on_each_member's_sign": {"agree": 3, "disagree": 0}, "on_each_pair's_order": {"agree": 2, "disagree": 0, "too_close_to_tell": 1}, "mean_difference": -0.04, "mean_absolute_difference_as_percent_of_the_mean_size": 9.2, "mean_absolute_difference_in_changes_between_members_as_percent_of_their_mean_size": 171.4}, "r²SCAN+rVV10 against HSE06": {"on_each_member's_sign": {"agree": 3, "disagree": 0}, "on_each_pair's_order": {"agree": 1, "disagree": 0, "too_close_to_tell": 2}, "mean_difference": -0.157, "mean_absolute_difference_as_percent_of_the_mean_size": 16.6, "mean_absolute_difference_in_changes_between_members_as_percent_of_their_mean_size": 300.0}, "RPBE against HSE06": {"on_each_member's_sign": {"agree": 3, "disagree": 0}, "on_each_pair's_order": {"agree": 2, "disagree": 0, "too_close_to_tell": 1}, "mean_difference": 0.317, "mean_absolute_difference_as_percent_of_the_mean_size": 25.8, "mean_absolute_difference_in_changes_between_members_as_percent_of_their_mean_size": 192.9}}}]}